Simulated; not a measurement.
{"formula": "Ni2Rh9Cu", "space_group": "P4/mmm", "property": "magnetic ground state among collinear orders", "method": {"name": "r²SCAN", "program": "dft", "known_error": "On metals of V to Ni other than oxides and halides in our tests, it told rightly whether a magnet has a net moment or is an antiferromagnet in 82 of 96, made strong magnets' net moments 14% too large on average, and gave moments to 13 of 22 that have no magnetic order. Its competing phases and elements may have used any of our builds. Put on one zero, their energies agreed within 0.13 meV per atom in nine of ten, but about one magnetic run in fifty ended in another state."}, "notes": ["The moments are spins alone, and a site's is that within a sphere whose radius is about 0.4 of its atom's shortest bond.", "A label such as Rh1 counts that element's sites, in the structure's order.", "Moments that are too large can reverse the polarisation's sign, as they do in iron.", "In our tests r²SCAN made most magnetic metals' net moments too large, a few by over half. A weak moment can be several times too large, and even a large one may not be real."], "caution": "Some of these results are doubtful; see the notes after them.", "values": {"magnetic_order": "ferromagnetic", "kind_of_order_is_decided_in_this_method": true, "net_moment_μB_per_formula_unit": 7.09, "magnetisation_T": 0.52, "site_moments_μB": {"Ni": 1.07, "Rh1": 0.49, "Rh2": 0.58, "Rh3": 0.61, "Rh4": 0.55, "Cu": 0.16}, "spin_polarisation_at_fermi_level_percent": -37, "list_of_orders": [{"order": "parallel spins", "energy_meV_per_magnetic_atom": 0}, {"order": "spins opposed in all of the Rh4–Rh4 pairs at 3.82 Å (0.6 μB on only 8/9 of the Rh)", "energy_meV_per_magnetic_atom": 3.0}, {"order": "no moments", "energy_meV_per_magnetic_atom": 64}]}, "structure": {"cell": {"a": 3.752, "c": 11.267}, "sites": [["Ni", "2g", 0, 0, 0.3321], ["Rh", "1c", 0.5, 0.5, 0], ["Rh", "2e", 0, 0.5, 0.5], ["Rh", "2h", 0.5, 0.5, 0.3346], ["Rh", "4i", 0, 0.5, 0.1692], ["Cu", "1a", 0, 0, 0]], "relaxed_in": "r²SCAN", "starting_structure": "a calculated one from the Alexandria database"}, "ground_state": {"method": "r²SCAN", "program": "dft", "energy_above_hull_meV_per_atom": 43}, "notes_on_the_results": {"notes": ["By their coarse meshes of k-points, the list's energies can be several meV off.", "The polarisation is averaged over about 0.1 eV, and is negative since it favours the minority spin.", "This is the lowest state found from 14 collinear starts. The list's distances and energies, per magnetic atom, are from rougher runs with fewer k-points, on the structure relaxed from parallel spins. With the two compared states relaxed and with the full k-points, the best other state lies 5.9 meV per magnetic atom higher. The atoms that count as magnetic here are all of the Ni and 8/9 of the Rh."]}}